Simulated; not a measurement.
{"formula": "ScMgCu4Sn2", "space_group": "P4/mmm", "property": "optical response and colour of a metal", "method": {"name": "r²SCAN", "program": "dft", "known_error": "In our tests on 21 metals, its reflectance near 633 nm missed the measured one by 4 percentage points in the median, but by 19 to 28 in copper, TiN and AuAl₂, and in an earlier test by 38 in VN."}, "notes": ["The spectrum is that of independent particles, without local fields or spin–orbit coupling. The free electrons' damping isn't calculated, but taken as 0.1 eV. The transitions between bands are smeared by 0.1 eV, and their lifetimes, which would smooth peaks and dips, are left out.", "A reflectance is a flat surface's at normal incidence, and the colour is that of its mirror reflection in daylight. They and ε are means over polarisations. The film is free-standing and has that mean ε, and the sunlight is AM1.5G. The sphere is far smaller than the wavelength, and a value for a range is a mean over photon energy.", "r²SCAN puts the filled d bands of Cu too high, so any transitions from them begin too low, in a true metal by some tenths of an eV.", "The lowest plasmon is taken as the first energy at which ε₁ rises through zero with an ε₂ under 2, or under 5 if that zero is sharp. The strongest peak of energy loss can lie far higher. Over 8 eV ε₁ often grazes zero, so the plasmon can be many eV wide, and another zero could have counted. Its energy hasn't been tested against measurement."], "structure": {"cell": {"a": 4.393, "c": 6.646}, "sites": [["Sc", "1a", 0, 0, 0], ["Mg", "1d", 0.5, 0.5, 0.5], ["Cu", "4i", 0, 0.5, 0.2577], ["Sn", "1b", 0, 0, 0.5], ["Sn", "1c", 0.5, 0.5, 0]], "relaxed_in": "r²SCAN", "starting_structure": "a calculated one from the Open Quantum Materials Database"}, "values": {"unscreened_plasma_energy_of_free_electrons_eV": 4.79, "least_unscreened_plasma_energy_over_polarisations_eV": 4.74, "polarisation_of_plasmon_and_onset": "none, as they are those of the mean ε", "lowest_plasmon_eV": 13.99, "interband_onset_eV": null, "reflectance_percent": {"450 nm": 60, "550 nm": 65, "633 nm": 62, "650 nm": 62}, "permittivity_at_633_nm": {"ε1": -3.9, "ε2": 29}, "interband_ε2": {"0.5 eV": 28, "0.75 eV": 24, "1 eV": 27, "1.25 eV": 34, "1.5 eV": 42, "2 eV": 28, "3 eV": 14, "5 eV": 7.1}, "plasmonic_quality_−ε1/ε2_at_633_nm": 0.14, "colour_CIELAB": {"L*": 84, "a*": -4, "b*": 3, "C*": 5}, "sunlight_absorbed_by_an_opaque_piece_percent": 38, "daylight_through_a_10_nm_film_percent": 15, "width_of_hyperbolic_range_eV": 0.0, "absorption_of_a_small_sphere_in_water_um2_per_um3": {"400 to 700 nm": 12, "700 to 1350 nm": 3.6}, "mean_interband_ε2_from_800_to_2500_nm": 30}, "ground_state": {"method": "r²SCAN", "program": "dft", "energy_above_hull_meV_per_atom": 132, "magnetic_order": "none"}, "notes_on_the_results": {"notes": ["The free electrons' plasma energy is 4.79 eV (4.7 across c and 4.9 along c). The mean ε₁ first rises through zero at 0.84 eV, but with an ε₂ of 27 that is too damped to count as a plasmon. The lowest zero that is sharp, or has little loss, is the plasmon at 13.99 eV.", "Up to 8 eV, the mean ε₂ of the transitions between bands has a local peak of 42 at 1.5 eV. It is already over 1 at 0.3 eV, the lowest energy that is looked at, so no onset is given. A clear window, in which it stays under 1 just above the plasmon, is looked for only where the plasmon lies under 5 eV.", "At 633 nm, by axis, ε is 2.2 + 27i across c and −16 + 33i along c. Depending on the polarisation, it reflects 57% across c and 71% along c, a contrast of 14 points.", "The absorption of a small sphere of it in water has no strong, clear peak between 0.5 and 5 eV, but rises to 75 μm² per μm³ by 5 eV. The sphere's plasmon needs ε₁ near −3.5 and a small ε₂.", "From 1.60 eV to 2.15 eV, ε₁ is negative for one polarisation and positive for another, and that is the widest of several such stretches. But to count as hyperbolic it has to be larger in size than ε₂ in both, and no such range is 0.05 eV wide. Within that stretch it comes nearest at 2.04 eV, where ε is 3.4 + 27i across c and −15 + 30i along c."]}, "run_times": {"this_property": ["r²SCAN single point with independent-particle optics (8 atoms, 490 k-points, 245-point k-mesh for the optics, 109 bands, k·p interpolation between the k-points): 77 s on 4 vCPUs (Intel Xeon)."]}}